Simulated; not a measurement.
{"formula": "La2AlSi2", "space_group": "Pbam", "property": "relaxed structure and formation energy", "method": {"name": "r²SCAN", "program": "dft", "known_error": "On alloys and other crystals with few anions or none in our tests, it missed measured formation enthalpies by 0.05 eV per atom and volumes by 1.5% on average. Its competing phases and elements may have used any of our builds. Put on one zero, their energies agreed within 0.13 meV per atom in nine of ten, but about one magnetic run in fifty ended in another state."}, "notes": ["A learned potential took the relaxation's first steps, and DFT finished it. No distortion of lower symmetry was looked for, except any that an order of spins or orbitals brings, so the crystal may be unstable against one.", "The hull is built from a list of measured and predicted phases of these elements, in the same method. Most of those were relaxed by a learned potential and then loosely by DFT, which in a few left the potential's cell as it was.", "The states at the Fermi level are averaged over about 0.1 eV.", "A label such as La1 counts that element's sites, in the structure's order.", "The formation energy is relative to double hcp La, fcc Al and diamond Si."], "values": {"formation_energy_eV_per_atom": -0.672, "energy_above_hull_meV_per_atom": 98, "cohesive_energy_eV_per_atom": 4.83, "band_gap_eV": 0.0, "states_at_fermi_level_per_eV_per_atom": 0.39, "unenhanced_sommerfeld_coefficient_mJ_per_K2_per_mol_of_atoms": 0.92, "density_g_per_cm3": 4.96, "volume_Å3_per_atom": 24.17, "magnetic_order": "none", "dimensions_of_bonding": 3, "is_polar": false, "nearest_neighbours_Å": {"Si–Si": 2.38, "Al–Si": 2.78, "La–Si": 3.06}, "neighbours": {"La1": "6 Si (2 at 3.06, 2 at 3.09 and 2 at 3.16 Å), 4 Al (2 at 3.40 and 2 at 3.49 Å) and 5 La (3 at 3.77, 1 at 3.79 and 1 at 3.85 Å)", "La2": "6 Si (2 at 3.16, 2 at 3.22 and 2 at 3.29 Å), 4 Al (2 at 3.53 and 2 at 3.55 Å) and 5 La at 3.62 to 3.93 Å", "Al": "3 Si (1 at 2.78, 1 at 2.82 and 1 at 2.91 Å) and 8 La at 3.40 to 3.55 Å", "Si1": "2 Si at 2.38 and 2.40 Å (112° apart), 1 Al at 2.82 Å and 6 La (2 at 3.09, 2 at 3.16 and 2 at 3.29 Å)", "Si2": "1 Si at 2.40 Å, 2 Al at 2.78 and 2.91 Å and 6 La (2 at 3.06, 2 at 3.16 and 2 at 3.22 Å)"}, "lowest_mixture_of_other_formulas": [{"formula": "LaAlSi", "space_group": "I4_1md", "share_of_atoms": 0.6, "formation_energy_eV_per_atom": -0.745, "structure_is_from": "the Materials Project"}, {"formula": "LaSi", "space_group": "Cmcm", "share_of_atoms": 0.4, "formation_energy_eV_per_atom": -0.809, "structure_is_from": "the Materials Project"}], "energy_above_that_mixture_meV_per_atom": 98}, "structure": {"cell": {"a": 7.298, "b": 14.616, "c": 4.532}, "sites": [["La", "4g", 0.1021, 0.2181, 0], ["La", "4g", 0.2388, 0.4671, 0], ["Al", "4h", 0.0771, 0.6333, 0.5], ["Si", "4h", 0.054, 0.0767, 0.5], ["Si", "4h", 0.1927, 0.8144, 0.5]], "relaxed_in": "r²SCAN", "before_relaxation": {"source": "a guess, made by putting other elements into another crystal's structure, and relaxing or resizing it with learned potentials", "space_group": "Pbam", "cell": {"a": 7.284, "b": 14.749, "c": 4.52}, "sites": [["La", "4g", 0.1055, 0.2168, 0], ["La", "4g", 0.2418, 0.4658, 0], ["Al", "4h", 0.0736, 0.6316, 0.5], ["Si", "4h", 0.0553, 0.0761, 0.5], ["Si", "4h", 0.1888, 0.8151, 0.5]]}}, "notes_on_the_results": {"notes": ["Another structure of this formula, one built by analogy with a form of Y₂AlSi₂, in space group Immm, lies 10 meV per atom below the crystal. That structure has a formation energy of −0.682 eV per atom and 23.5 Å³ per atom, and is listed with 5 atoms in its primitive cell. On its own mesh of k-points, that structure's gap is zero in r²SCAN.", "The relaxed crystal is itself among the listed phases, one built by analogy with a form of La₂InSi₂.", "No lower state came from starting with parallel spins."]}, "run_times": {"relaxation_and_ground_state": ["The learned potential PET-MAD, first guess at the structure, which DFT may not use (20 atoms): 9 s on 4 vCPUs (AMD EPYC).", "r²SCAN single point (20 atoms, 24 k-points, spin-polarised): 34 s on 4 vCPUs (Intel Xeon).", "r²SCAN single point, 4 runs (20 atoms): from 9 s (96 k-points, light settings) to 26 s (96 k-points, spin-polarised, light settings) on 16 vCPUs (Intel Xeon), summing to 82 s.", "r²SCAN relaxation (20 atoms, 80 k-points, 6 steps): 16 s on 16 vCPUs (Intel Xeon).", "r²SCAN single point with band energies (20 atoms, 96 k-points, bands at 126 k-points): 33 s on 16 vCPUs (Intel Xeon).", "Together these used 38 vCPU-minutes."]}}